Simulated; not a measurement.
{"formula": "Zr5C3N2", "space_group": "R-3m", "property": "relaxed structure and formation energy", "method": {"name": "r²SCAN", "program": "dft", "known_error": "On compounds other than oxides and halides in our tests, it missed measured formation enthalpies by 0.06 eV per atom and volumes by 1.6% on average. Its competing phases and elements may have used any of our builds. Put on one zero, their energies agreed within 0.13 meV per atom in nine of ten, but about one magnetic run in fifty ended in another state."}, "notes": ["A learned potential took the relaxation's first steps, and DFT finished it. No distortion of lower symmetry was looked for, except any that an order of spins or orbitals brings, so the crystal may be unstable against one.", "The hull is built from a list of measured and predicted phases of these elements, in the same method. Most of those were relaxed by a learned potential and then loosely by DFT, which in a few left the potential's cell as it was.", "In our tests the cohesive energies of 22 transition metals missed by 0.4 eV per atom on average, and a compound carries its elements' errors in proportion.", "The states at the Fermi level are averaged over about 0.1 eV.", "A label such as Zr1 counts that element's sites, in the structure's order.", "The formation energy is relative to ω-Zr (lower in r²SCAN than its usual form), graphite and N₂ molecules.", "Our list of phases has no other structure of this formula, so none was compared."], "structure": {"cell": {"a": 3.296, "c": 40.453}, "sites": [["Zr", "3a", 0, 0, 0], ["Zr", "6c", 0, 0, 0.1994], ["Zr", "6c", 0, 0, 0.3995], ["C", "3b", 0, 0, 0.5], ["C", "6c", 0, 0, 0.2988], ["N", "6c", 0, 0, 0.1002]], "relaxed_in": "r²SCAN", "before_relaxation": {"source": "a calculated one, made by putting other elements into a structure from the Materials Project or the Crystallography Open Database and relaxing it with the learned potential PET-OMat", "space_group": "R-3m", "cell": {"a": 3.301, "c": 40.403}, "sites": [["Zr", "3a", 0, 0, 0], ["Zr", "6c", 0, 0, 0.1995], ["Zr", "6c", 0, 0, 0.3998], ["C", "3b", 0, 0, 0.5], ["C", "6c", 0, 0, 0.2989], ["N", "6c", 0, 0, 0.1002]]}}, "values": {"formation_energy_eV_per_atom": -1.428, "energy_above_hull_meV_per_atom": 8, "cohesive_energy_eV_per_atom": 7.52, "band_gap_eV": 0.0, "states_at_fermi_level_per_eV_per_atom": 0.21, "unenhanced_sommerfeld_coefficient_mJ_per_K2_per_mol_of_atoms": 0.48, "density_g_per_cm3": 6.81, "volume_Å3_per_atom": 12.69, "magnetic_order": "none", "dimensions_of_bonding": 3, "is_polar": false, "nearest_neighbours_Å": {"Zr–C": 2.29, "Zr–N": 2.34}, "neighbours": {"Zr1": "6 C at 2.36 Å and 12 Zr (6 at 3.29 and 6 at 3.30 Å) [ZrC₆ octahedron]", "Zr2": "3 C at 2.32 Å, 3 N at 2.34 Å and 12 Zr (3 at 3.26, 6 at 3.30 and 3 at 3.34 Å) [ZrC₃N₃ octahedron]", "Zr3": "3 C at 2.29 Å, 3 N at 2.35 Å and 12 Zr (3 at 3.29, 6 at 3.30 and 3 at 3.34 Å) [ZrC₃N₃ octahedron]", "C1": "6 Zr at 2.32 Å", "C2": "6 Zr (3 at 2.29 and 3 at 2.36 Å)", "N": "6 Zr (3 at 2.34 and 3 at 2.35 Å)"}, "lowest_mixture_of_other_formulas": [{"formula": "Zr3C2N", "space_group": "C2/c", "share_of_atoms": 0.6, "formation_energy_eV_per_atom": -1.371, "structure_is_from": "OQMD"}, {"formula": "Zr2CN", "space_group": "I4_1/amd", "share_of_atoms": 0.4, "formation_energy_eV_per_atom": -1.534, "structure_is_from": "our own calculations"}], "energy_above_that_mixture_meV_per_atom": 8}, "notes_on_the_results": {"notes": ["Through its 6 C, Zr1 shares edges with 12 Zr, and corners with 6 Zr (Zr–C–Zr 178°). Through their 3 C and 3 N, Zr2 and Zr3 each share edges with 12 Zr, and corners with 6 Zr (Zr–C/N–Zr 178 to 180°).", "No lower state came from starting with parallel spins."]}, "run_times": {"relaxation_and_ground_state": ["The learned potential PET-MAD, first guess at the structure, which DFT may not use (10 atoms): 9 s on 4 vCPUs (Intel Xeon).", "r²SCAN single point, 5 runs (10 atoms): from 7 s (242 k-points, light settings) to 9 s (675 k-points) on 4 vCPUs (AMD EPYC), summing to 40 s.", "r²SCAN relaxation, 2 runs (10 atoms): 5 s (361 k-points, 5 steps) and 7 s (675 k-points, 3 steps) on 16 vCPUs (AMD EPYC).", "r²SCAN single point with band energies (10 atoms, 361 k-points, bands at 165 k-points): 5 s on 16 vCPUs (AMD EPYC).", "Together these used 7.8 vCPU-minutes."]}}